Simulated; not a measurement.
{"material": "amorphous Al₂O₃", "defect": "interstitial H", "method": "These results are calculated by density functional theory, in the hybrid HSE06 unless a key names another functional. The film is modelled by 6 periodic cells, with no surface, which were chosen from 8 for a low energy and a wide gap. First the learned potential PET-MAD-S 1.6 quenched them from the melt at about 60 K/ps, with springs to keep hot anions from pairing. r²SCAN then aged each by keeping whichever of over 100 local disturbances lowered it, and r²SCAN+rVV10 relaxed it to zero stress. Plain r²SCAN then relaxed its atoms once more. Each site is a random hollow of a cell. The film only relaxes about the defect, and isn't melted or annealed with it, so an impurity that was there during growth may be bonded otherwise. The search can move the defect by a bond or more, and to another place at each charge. Our plane-wave PAW DFT code relaxed each charge at fixed volume and spin, first in r²SCAN (500 eV) from distorted starts and from the neighbouring charges' structures, and then in HSE06 (450 eV) from the best of those, at the k-point (¼, ¼, ¼), with Γ too for the band edges. Spin–orbit coupling and zero-point motion are left out. Charged cells have Kumagai and Oba's correction, and vertical levels that of Gake et al., both in our own code, with the film's dielectric constants from perturbation theory in r²SCAN, at Γ in one to three of its cells.", "known_error": "In our tests, mostly on vacancies, H and main-group guests in oxides and nitrides, a site's thermodynamic level in HSE06 moved by 0.05 eV in VASP at the same structures (root mean square), by 0.2 in a cell four times as large, and by 0.2 with 60% more starts, which moved a mean of six sites by 0.1. Most hardly moved, and a few by 1 eV or more. Those starts moved HSE06's vertical levels by 0.4 eV, and formation energies in both HSE06 and r²SCAN by 0.2, apart from two sites in Si₃N₄. Where we compared them, HSE06's gaps of such cells lay from about 1.5 eV under measured ones (SiO₂ and AlN) to about 1 over (Nb₂O₅), so whether a level near an edge is in a real film's gap isn't settled.", "check_against_measurements": "In HSE06, eleven vertical levels in amorphous oxides were 0.9 eV from measured absorption, photoemission and detrapping energies (root mean square), which misses our bar of 0.6, though an absorption also has the attraction that these leave out. The error in a change was 1.2 eV, against 2.1 for predicting none. HSE06's thermodynamic levels in two silicate glasses failed against redox potentials in melts: under 80% of pairs were in order, and changes were worse than predicting none. A melt compensates each charge and these cells don't, and the errors follow the defect's charge, by about 1 eV for each unit.", "definitions": "A level is the Fermi level at which two relaxed charges are equal in energy, whatever barrier lies between them. A vertical level keeps the atoms of its first charge, and has no attraction between electron and hole. Each method's edges are its own highest filled and lowest empty levels of the same cell with nothing added. They can be tail states, and they and the film's own traps can lie on the miscoordinated atoms that a fast quench leaves. U is the level at which a charge gains an electron less that at which it loses one. It is given only at sites where every carrier is on or beside the defect, so its mean needn't be the difference of the mean levels. A carrier counts as spread if under about half of it lies in a sphere of 15 atoms' volume. So small a cell can't hold a shallow, hydrogen-like state. A state with no unpaired electron is spin-restricted. Each method has its own state of each charge, which is the lowest that it found, except that one with a spread carrier has to be 0.7 eV lower to count, and one with a carrier trapped elsewhere 0.5 eV. Charges that weren't tried can be lower, as the film itself can trap further carriers. A bond is any contact within 0.45 Å of the covalent radii's sum that no third atom bridges at over 80°. Formation energies have the Fermi level at the method's own valence edge, and exchange atoms with H₂ molecules. They leave out what the glass itself gained, where undoing the defect shows a gain. An atom's spin or share is that in its Voronoi cell.", "charges_tried": ["+1", "0", "−1"], "site": "4 of 12", "place_angstrom": [6.55, 1.46, 0.32], "the_host_cells_atoms_by_number_of_bonds_in_r2scan": {"Al": {"4": 21, "5": 19, "6": 4}, "O": {"2": 3, "3": 55, "4": 8}}, "structure_before_relaxing_made_from_the_r2scan_host": {"lattice_angstrom": [[10.424, -0.027, -0.093], [-0.027, 10.313, 0.183], [-0.093, 0.183, 10.787]], "positions_angstrom": {"Al1": [9.85, 7.89, 7.23], "Al2": [8.38, 10.27, 3.46], "Al3": [8.18, 6.14, 5.24], "Al4": [0.93, 5.05, 7.98], "Al5": [5.69, 5.9, 3.45], "Al6": [1.79, 2.8, 6.66], "Al7": [2.08, 7.62, 9.2], "Al8": [0.08, 8.21, 1.06], "Al9": [9.79, 3.28, 1.02], "Al10": [8.71, 2.98, 4.95], "Al11": [10.12, 2.55, 9.22], "Al12": [8.47, 6.77, 2.45], "Al13": [10.08, 0.54, 0.66], "Al14": [3.24, 4.98, 10.33], "Al15": [7.33, 9.26, 1.21], "Al16": [2.07, 2.69, 1.3], "Al17": [3.7, 8.1, 3.71], "Al18": [0.57, 10.31, 8.27], "Al19": [4.55, 8.71, 7.82], "Al20": [1.11, 3.77, 4.0], "Al21": [7.0, 4.53, 1.14], "Al22": [7.27, 2.22, 7.83], "Al23": [0.56, 6.94, 4.16], "Al24": [3.09, 0.66, 7.78], "Al25": [1.94, 8.87, 6.0], "Al26": [5.42, 0.74, 9.89], "Al27": [2.8, 9.81, 0.2], "Al28": [8.32, 0.25, 6.35], "Al29": [4.83, 7.76, 10.85], "Al30": [5.78, 5.76, 9.36], "Al31": [1.36, 9.85, 2.83], "Al32": [8.49, 5.01, 8.98], "Al33": [4.83, 2.98, 2.82], "Al34": [5.96, 4.3, 5.68], "Al35": [7.58, 2.14, 2.01], "Al36": [8.29, 9.9, 9.42], "Al37": [4.92, 10.07, 2.38], "Al38": [0.58, 5.84, 0.12], "Al39": [6.44, 8.54, 5.09], "Al40": [7.16, 7.53, 7.83], "Al41": [3.32, 6.19, 6.44], "Al42": [2.79, 5.4, 2.52], "Al43": [4.75, 3.17, 8.2], "Al44": [2.83, 1.24, 3.98], "O45": [5.56, 4.17, 3.92], "O46": [1.97, 10.01, 4.57], "O47": [4.52, 1.31, 3.33], "O48": [7.72, 4.46, 5.35], "O49": [6.88, 5.97, 2.14], "O50": [10.33, 3.52, 5.09], "O51": [4.58, 10.24, 8.76], "O52": [5.96, 8.41, 6.79], "O53": [3.22, 9.2, 2.4], "O54": [8.24, 1.85, 3.64], "O55": [3.39, 2.39, 7.51], "O56": [9.81, 0.73, 9.14], "O57": [4.82, 5.53, 5.99], "O58": [9.09, 9.28, 0.43], "O59": [5.7, 8.5, 1.32], "O60": [8.51, 8.28, 8.72], "O61": [3.24, 8.37, 10.4], "O62": [0.69, 3.5, 2.28], "O63": [7.19, 5.14, 10.3], "O64": [3.4, 7.29, 7.88], "O65": [0.7, 7.7, 10.39], "O66": [2.95, 3.34, 10.73], "O67": [8.33, 1.98, 6.3], "O68": [3.35, 9.64, 6.79], "O69": [8.52, 3.22, 8.68], "O70": [0.81, 8.07, 2.81], "O71": [9.85, 5.92, 7.98], "O72": [3.28, 3.71, 2.51], "O73": [7.43, 0.41, 7.87], "O74": [9.67, 6.57, 1.18], "O75": [8.33, 7.39, 6.39], "O76": [7.07, 5.76, 8.03], "O77": [0.75, 3.31, 8.11], "O78": [4.43, 4.73, 8.86], "O79": [4.77, 5.8, 0.14], "O80": [2.07, 4.93, 6.65], "O81": [6.86, 10.19, 10.44], "O82": [9.73, 9.74, 6.96], "O83": [2.08, 0.24, 9.22], "O84": [9.32, 6.28, 3.92], "O85": [8.41, 3.87, 1.92], "O86": [2.13, 5.55, 0.95], "O87": [8.74, 1.76, 0.73], "O88": [8.11, 8.49, 2.66], "O89": [1.13, 9.77, 0.95], "O90": [5.97, 3.09, 6.9], "O91": [7.7, 9.79, 5.05], "O92": [1.84, 5.76, 9.33], "O93": [1.09, 8.53, 7.98], "O94": [2.3, 2.68, 4.87], "O95": [6.9, 0.36, 2.12], "O96": [0.58, 2.12, 0.19], "O97": [2.08, 1.26, 2.37], "O98": [9.89, 4.59, 10.34], "O99": [0.5, 7.74, 5.73], "O100": [5.18, 9.02, 3.98], "O101": [2.96, 7.53, 5.2], "O102": [1.43, 1.04, 6.93], "O103": [5.89, 2.27, 9.2], "O104": [5.72, 7.63, 9.23], "O105": [1.58, 5.5, 3.81], "O106": [10.02, 0.15, 2.51], "O107": [4.37, 0.39, 0.47], "O108": [6.69, 6.85, 4.54], "O109": [6.06, 3.04, 1.57], "O110": [4.11, 6.49, 2.99], "H111": [6.55, 1.46, 0.32]}}, "gap_in_hse06_ev": 5.44, "gap_in_r2scan_ev": 4.34, "levels": [{"charges": "+1/0", "above_valence_edge_in_hse06_ev": 6.18, "below_conduction_edge_in_hse06_ev": -0.74, "above_valence_edge_in_r2scan_ev": 5.18, "notes_on_hse06": ["Here it lies above the conduction edge, so charge 0 is at best metastable."]}, {"charges": "0/−1", "above_valence_edge_in_hse06_ev": 1.85, "below_conduction_edge_in_hse06_ev": 3.59, "above_valence_edge_in_r2scan_ev": 1.06}, {"charges": "+1/−1", "above_valence_edge_in_hse06_ev": 4.01, "below_conduction_edge_in_hse06_ev": 1.43, "above_valence_edge_in_r2scan_ev": 3.12}], "vertical_levels": [{"from_charge": "0", "to_charge": "+1", "above_valence_edge_in_hse06_ev": 0.31, "below_conduction_edge_in_hse06_ev": 5.13}, {"from_charge": "0", "to_charge": "−1", "above_valence_edge_in_hse06_ev": 4.96, "below_conduction_edge_in_hse06_ev": 0.47}, {"from_charge": "−1", "to_charge": "0", "above_valence_edge_in_hse06_ev": -0.15, "below_conduction_edge_in_hse06_ev": 5.59, "notes_on_hse06": ["Here it lies within the valence band."]}], "u_by_charge_in_hse06_ev": {"0": -4.33}, "states_in_hse06": [{"charge": "+1", "unpaired_electrons": 0, "carriers": "on or beside the defect", "lowest_of_the_charges_tried_at_fermi_levels": "below 4.01 eV", "formation_energy_in_hse06_ev": -3.52, "formation_energy_in_r2scan_ev": -2.6, "correction_included_in_hse06_ev": 0.26, "bonds_of_the_added_H": "O at 0.97 Å", "unpaired_electrons_tried_in_either_method": [0], "starts": {"HSE06": 1, "r²SCAN": 35}, "largest_force_ev_per_angstrom": 0.03, "relaxed_positions_of_atoms_that_moved_over_0.15_angstrom": {"H111": [2.67, 2.64, -0.88]}}, {"charge": "0", "unpaired_electrons": 1, "carriers": "on or beside the defect", "formation_energy_in_hse06_ev": 2.65, "formation_energy_in_r2scan_ev": 2.57, "bonds_of_the_added_H": "none", "atoms_with_most_spin": [{"atom": "H111", "spin": 0.52}, {"atom": "O79", "spin": 0.22, "from_the_added_atom_angstrom": 1.5, "bonds": "Al at 1.79, Al at 1.89, Al at 1.96 Å"}], "other_minima": [{"uncorrected_energy_over_this_in_hse06_ev": -0.62, "unpaired_electrons": 1, "carriers": "some spread over the cell"}], "unpaired_electrons_tried_in_either_method": [1], "starts": {"HSE06": 2, "r²SCAN": 34}, "largest_force_ev_per_angstrom": 0.02, "relaxed_positions_of_atoms_that_moved_over_0.15_angstrom": {"H111": [5.06, 5.11, 1.27]}}, {"charge": "−1", "unpaired_electrons": 0, "lowest_of_the_charges_tried_at_fermi_levels": "above 4.01 eV", "formation_energy_in_hse06_ev": 4.5, "formation_energy_in_r2scan_ev": 3.64, "correction_included_in_hse06_ev": 0.23, "bonds_of_the_added_H": "Al at 1.78, Al at 1.78 Å", "unpaired_electrons_tried_in_either_method": [0], "starts": {"HSE06": 1, "r²SCAN": 25}, "largest_force_ev_per_angstrom": 0.039, "relaxed_positions_of_atoms_that_moved_over_0.15_angstrom": {"Al5": [5.7, 5.8, 3.22], "Al21": [6.81, 4.48, 1.2], "O49": [7.03, 6.04, 2.07], "O57": [4.8, 5.45, 6.14], "O72": [3.16, 3.68, 2.61], "O79": [4.66, 5.94, -0.01], "O109": [6.07, 2.8, 1.52], "H111": [5.18, 4.8, 1.85]}}]}